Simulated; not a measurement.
{"formula": "CsRb2Ag3Sb2", "space_group": "R-3m", "property": "band gap", "method": {"name": "HSE06, without phonons or spin–orbit coupling, but for the values that name the coupling", "program": "dft", "known_error": "In our tests on 80 compounds of Cu or Ag, HSE06 missed the measured gap by 0.35 eV on average, and was usually too narrow."}, "notes": ["HSE06's band edges were sought on its k-mesh, at points where the ground state's bands lie at or near their edges, and where its own levels pointed to a narrower gap. So a place that symmetry doesn't fix is usually taken from those bands, and is only rough.", "The change that spin–orbit coupling makes to the gap is from HSE06 made self-consistent with it.", "Coordinates of k are in the reciprocal axes of the conventional cell."], "structure": {"cell": {"a": 6.372, "c": 22.941}, "sites": [["Cs", "3a", 0, 0, 0], ["Rb", "6c", 0, 0, 0.4139], ["Ag", "9d", 0.5, 0, 0.5], ["Sb", "6c", 0, 0, 0.2531]], "relaxed_in": "r²SCAN+rVV10", "starting_structure": "a calculated one from the Open Quantum Materials Database"}, "values": {"band_gap_eV": 1.67, "gap_type": "indirect", "valence_top_at": "near k = (0.14, 0.43, 1)", "conduction_bottom_at": "zone-boundary point k = (0, 0, 1.5)", "least_direct_gap_eV": 1.85, "least_direct_gap_at": "zone-boundary point k = (0, 0.5, 1)", "band_gap_with_spin_orbit_eV": 1.64, "least_direct_gap_with_spin_orbit_eV": 1.75}, "ground_state": {"method": "r²SCAN+rVV10", "program": "dft", "energy_above_hull_meV_per_atom": 0, "band_gap_eV": 1.38, "band_gap_with_spin_orbit_eV": 1.36, "magnetic_order": "none"}, "run_times": {"this_property": ["HSE06 single point with band energies, 2 runs (8 atoms): 11 s (16 k-points, bands at 2 k-points) and 36 s (108 k-points, bands at 4 k-points) on 16 vCPUs (AMD EPYC).", "HSE06+SOC single point with band energies (8 atoms, 16 k-points, bands at 2 k-points): 69 s on 16 vCPUs (AMD EPYC).", "Together these used 31 vCPU-minutes."]}}